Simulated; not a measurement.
{"formula": "KLiBi2F8", "space_group": "P-1", "property": "relaxed structure and formation energy", "method": {"name": "r²SCAN", "program": "dft", "known_error": "On oxides and halides in our tests, it missed measured formation enthalpies by 0.07 eV per atom and volumes by 1% on average. Its competing phases and elements may have used any of our builds. Put on one zero, their energies agreed within 0.13 meV per atom in nine of ten, but about one magnetic run in fifty ended in another state."}, "notes": ["A learned potential took the relaxation's first steps, and DFT finished it. No distortion of lower symmetry was looked for, except any that an order of spins or orbitals brings, so the crystal may be unstable against one.", "The values with spin–orbit coupling rest on a further run, with no atom moved. All the others leave it out. In our tests on four compounds of Pb, formation energies lay 0.12 eV per atom below measured enthalpies on average without the coupling, and 0.03 below with it.", "The hull is built from a list of measured and predicted phases of these elements, in the same method. Most of those were relaxed by a learned potential and then loosely by DFT, which in a few left the potential's cell as it was.", "Without spin–orbit coupling, which lowers free atoms of Tl, Pb, Bi and Po, the cohesive energy is too high.", "A label such as F1 counts that element's sites, in the structure's order.", "The formation energy is relative to bcc K, bcc Li, rhombohedral Bi and F₂ molecules.", "Our list of phases has no other structure of this formula, so none was compared.", "Without spin–orbit coupling, the gap in r²SCAN of a compound of Pb, Bi or Po can be far wider than the real one, as it is in PbTe and Bi₂Te₃.", "With spin–orbit coupling a gap in r²SCAN is usually too narrow, so it needn't be nearer the real one than the gap without."], "values": {"formation_energy_eV_per_atom": -2.734, "energy_above_hull_meV_per_atom": 69, "cohesive_energy_eV_per_atom": 3.9, "band_gap_eV": 4.57, "gap_is_direct": false, "least_direct_gap_eV": 4.67, "density_g_per_cm3": 5.58, "volume_Å3_per_atom": 15.27, "magnetic_order": "none", "formation_energy_with_spin_orbit_eV_per_atom": -2.634, "band_gap_with_spin_orbit_eV": 4.01, "least_direct_gap_with_spin_orbit_eV": 4.13, "dimensions_of_bonding": 3, "is_polar": false, "nearest_neighbours_Å": {"Li–F": 1.83, "Bi–F": 2.2, "K–F": 2.61}, "neighbours": {"K": "8 F (2 at 2.61, 2 at 2.62 and 4 at 2.66 Å) [KF₈ cube]", "Li": "6 F (2 at 1.83, 2 at 2.53 and 2 at 2.71 Å, the nearest two 180° apart) [2 more F at 3.03 Å]", "Bi": "8 F (7 at 2.20 to 2.43 and 1 at 2.80 Å)", "F1": "2 Bi at 2.20 and 2.40 Å (126° apart) and 1 K at 2.66 Å", "F2": "1 Li at 1.83 Å, 2 Bi at 2.36 and 2.80 Å and 1 K at 2.66 Å", "F3": "2 Bi at 2.29 and 2.41 Å and 2 Li at 2.53 and 2.71 Å", "F4": "2 Bi at 2.32 and 2.43 Å and 2 K at 2.61 and 2.62 Å"}, "shortest_distances_of_other_pairs_Å": {"Li–Bi": 3.64, "Bi–Bi": 3.81, "K–Li": 3.86}, "lowest_mixture_of_other_formulas": [{"formula": "KBi4F13", "space_group": "I-4", "share_of_atoms": 0.5, "formation_energy_eV_per_atom": -2.687, "structure_is_by_analogy": true}, {"formula": "KBiF4", "space_group": "Pnma", "share_of_atoms": 0.333, "formation_energy_eV_per_atom": -2.795, "structure_is_by_analogy": true}, {"formula": "LiF", "space_group": "Fm-3m", "share_of_atoms": 0.167, "formation_energy_eV_per_atom": -3.171, "structure_is_from": "the Materials Project"}], "energy_above_that_mixture_meV_per_atom": 69}, "structure": {"cell": {"a": 4.094, "b": 5.831, "c": 7.724, "alpha": 96.06, "beta": 91.47, "gamma": 89.56}, "sites": [["K", "1a", 0, 0, 0], ["Li", "1b", 0, 0, 0.5], ["Bi", "2i", 0.4715, 0.4609, 0.7409], ["F", "2i", 0.0018, 0.3585, 0.2424], ["F", "2i", 0.0402, 0.1914, 0.7034], ["F", "2i", 0.4772, 0.7336, 0.5483], ["F", "2i", 0.5015, 0.7202, 0.9901]], "relaxed_in": "r²SCAN", "before_relaxation": {"source": "a calculated one from the Alexandria database", "space_group": "P-1", "cell": {"a": 4.132, "b": 5.956, "c": 7.788, "alpha": 96.24, "beta": 91.16, "gamma": 90.23}, "sites": [["K", "1a", 0, 0, 0], ["Li", "1b", 0, 0, 0.5], ["Bi", "2i", 0.4657, 0.4624, 0.7411], ["F", "2i", 0.0092, 0.3585, 0.2427], ["F", "2i", 0.0426, 0.1937, 0.7054], ["F", "2i", 0.4733, 0.7315, 0.542], ["F", "2i", 0.4935, 0.7189, 0.9974]]}}, "notes_on_the_results": {"notes": ["Through its 6 F, Li shares edges with 2 Li and 4 Bi, and corners with 4 Bi. Through its 8 F, Bi shares edges with 2 Li and 4 Bi, and corners with 2 Li. That count leaves out K.", "No moments survive from a start with parallel spins.", "The band gap is indirect, from a point near k = (−0.5, 0.34, 0.24) to the zone-boundary point k = (0, 0.5, 0). The least direct gap lies at the zone-boundary point k = (0, 0.5, 0). Here k is in the reciprocal axes of the conventional cell."]}, "run_times": {"relaxation_and_ground_state": ["The learned potential PET-MAD, first guess at the structure, which DFT may not use (12 atoms): 14 s on 4 vCPUs (AMD EPYC).", "r²SCAN single point, 2 runs (12 atoms): 10 s (36 k-points) and 18 s (48 k-points, spin-polarised) on 4 vCPUs (Intel Xeon).", "r²SCAN single point (12 atoms, 216 k-points): 10 s on 16 vCPUs (Intel Xeon).", "r²SCAN relaxation (12 atoms, 48 k-points, 10 steps): 14 s on 16 vCPUs (Intel Xeon).", "r²SCAN single point with band energies (12 atoms, 48 k-points, bands at 188 k-points): 8 s on 16 vCPUs (Intel Xeon).", "r²SCAN single point with band energies, 2 runs (12 atoms, 48 k-points): 12 s (bands at 30 k-points) and 15 s (bands at 46 k-points) on 4 vCPUs (Intel Xeon).", "r²SCAN+SOC single point with band energies, 2 runs (12 atoms, 36 k-points): 15 s (bands at 14 k-points) and 35 s (with a search for the band edges over many further k-points) on 16 vCPUs (Intel Xeon).", "Together these used 26 vCPU-minutes."]}}